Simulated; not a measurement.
{"step": "CH3C(O)N* → CH3CO* + N*", "face": "Ni(111)", "about": "Part of a network of reactions for the thermal atomic layer deposition of Ni on itself. The slab was cut from the crystal at rev-vdW-DF2's lattice (a = 3.497 Å), and is 6.1 Å thick, with its lowest 50% of atoms held. It's a magnet in rev-vdW-DF2, with up to 0.7 μB on an atom, and the learned potentials that proposed its structures take no spin. In rev-vdW-DF2's tests of this slab with Cl, CO and an adatom, a finer k-mesh than the energies' moved an energy of adsorption by up to 0.01 eV (0.8%), a wider cell (where the site was the same) by 0.007 eV (0.4%), and more held layers by 0.01 eV (0.6%), where the percentages are of those energies' mean size. r²SCAN+rVV10 makes the clean slab a stronger magnet than rev-vdW-DF2 does (0.81 μB an atom against 0.65), and can stand apart on it: counted from CH₄ and H₂, it puts a C atom 0.48 eV higher, against at most 0.13 on the pure metals without spin.", "method": "Plane-wave PAW DFT in our DFT code. rev-vdW-DF2 made the structures and vibrations, from starts that learned potentials proposed, and r²SCAN+rVV10, optB88-vdW and RPBE are single points on those structures. optB88-vdW is close kin to rev-vdW-DF2, so their agreement shows little, and RPBE has no dispersion, so it binds large fragments too weakly. A star marks what is adsorbed. Each fragment is alone in its cell on a clean face, where a film that grows is crowded and rough. Energies are electronic, with no zero-point energy unless they say so. The slab is Ni64, with its lowest 32 atoms held, in a cell of 0.85 nm² by 22.5 Å, with a dipole correction. Its k-mesh is 2×2 shifted for structures and 3×3 shifted for energies, which are extrapolated from a Gaussian smearing of 0.2 eV. Each energy had a search for lower electronic states. rev-vdW-DF2's also tested for a magnet, and the other methods have spin only where it found one. Wavenumbers are with the slab held still, so by the reduced mass the stretch of a bond to one of its atoms is too low, by up to about half where that atom is much the lighter. Reactants and products are each at their lowest found, and apart, from runs that aren't among those timed here. Atoms count as bonded within 1.22 times the sum of their covalent radii plus 0.1 Å, and hollows of different stacking aren't told apart.", "search": "The learned potential PET-MAD began 18 scans and 40 guesses with the bonds half made, and refined the lowest, which it also tried at 24 other places. Another learned potential climbed from 32 copies of the lowest tops. DFT tried 2 of the lowest paths, and a lower one may exist. Moves between sites and conformers are taken to be faster than the step. One calculator jumped between all these structures, which is the likely cause of any warning on its trajectory's energy.", "known_errors": ["Against 15 barriers of small molecules on Ru, Rh, Ir and NiAl, derived from measurements (three are those of functionals that match molecular beams, one of them RPBE), the mean absolute error was 0.41 eV (46% of the mean size) in rev-vdW-DF2, 0.50 (55%) in r²SCAN+rVV10, 0.35 (39%) in optB88-vdW and 0.16 (18%) in RPBE. On average rev-vdW-DF2 put the 7 from the gas 0.56 eV (77%) too low, the 5 splittings on the surface 0.29 eV (31%) too low and the 3 recombinations 0.28 eV (22%) too high. In rev-vdW-DF2, 29 differences between them of over 0.2 eV (0.87 on average) were 58% off, and 86% had the right sign. So rev-vdW-DF2 missed our pass mark (0.2 eV and 25%, with differences under 50% off and 85% right in sign). RPBE met it. Trends between faces are barely tested. No measured case had a halogen, a precursor or a large ligand, or was on Mo or a silicide.", "A random 162 steps were searched again on PET-MAD alone, about three times as hard and from another seed. In rev-vdW-DF2 its top was over 0.1 eV lower (about 14% of a typical barrier) in 24, and that much higher in 11. Only 10 of the lower ones were converged saddles that lead to the products, and those were at most 0.5 eV lower.", "As a test of the program alone, VASP made r²SCAN+rVV10 single points on the same structures for 1099 steps of smaller fragments without spin. Its barriers differed from our DFT code's by a mean 0.004 eV (0.6% of their mean size), and by at most 0.03."], "outcome": "The top is a saddle that was converged on DFT's forces, with a negative curvature along its mode. DFT relaxations from its two sides gave the structures before and after it. Those could stop at 0.05 eV/Å, so either may be a shelf and no true minimum.", "top_above_the_reactants_eV": {"rev-vdW-DF2": 0.99, "r²SCAN+rVV10": 1.18, "optB88-vdW": 1.02, "RPBE": 1.14, "range": "0.19 eV, 18% of their mean size (0.19 eV without RPBE)"}, "reaction_energy_eV": {"rev-vdW-DF2": 0.35, "r²SCAN+rVV10": 0.68, "optB88-vdW": 0.38, "RPBE": 0.54, "range": "0.33 eV, 68% of their mean size (0.33 eV without RPBE)", "signs": "agree"}, "rates": {"about": "By transition-state theory, at kT/h over the highest in free energy of the top and the two sides, with no tunnelling, diffusion or count of equivalent paths. Where two fragments meet, a constant is per site, and is to be multiplied by both coverages. The adsorbate's atoms vibrate harmonically on a rigid slab, with imaginary modes and those under 50 cm⁻¹ raised to that, which understates the entropy of what is loosely bound.", "°C": [200, 300, 400], "forward": {"rev-vdW-DF2_zero_point_change_to_the_top_eV": -0.06, "rev-vdW-DF2_prefactor_over_the_top_at_300_°C_per_s": "1.8e+12", "log10_rate_constant_per_s": {"rev-vdW-DF2": [2.3, 4.1, 5.3], "r²SCAN+rVV10": [0.3, 2.4, 3.9], "optB88-vdW": [2.0, 3.8, 5.1], "RPBE": [0.7, 2.7, 4.2], "range": [2.0, 1.7, 1.4], "range_without_RPBE": [2.0, 1.7, 1.4]}}, "backward": {"rev-vdW-DF2_zero_point_change_to_the_top_eV": 0.01, "rev-vdW-DF2_prefactor_over_the_top_at_300_°C_per_s": "3.5e+12", "log10_rate_constant_per_s": {"rev-vdW-DF2": [5.6, 6.8, 7.7], "r²SCAN+rVV10": [7.1, 8.0, 8.7], "optB88-vdW": [5.6, 6.8, 7.7], "RPBE": [6.1, 7.2, 8.0], "range": [1.5, 1.2, 1.0], "range_without_RPBE": [1.5, 1.2, 1.0]}}}, "in_rev-vdW-DF2": {"apart": {"CH3C(O)N*": "N to 3 Ni; O to 1 Ni", "CH3CO*": "C to 2 Ni; O to 1 Ni", "N*": "N to 3 Ni"}, "along_the_path": {"before": {"eV_against_the_top_on_the_structures_mesh": -0.97, "parting_C5–N6_Å": 1.36, "bonded": "N to 3 Ni; O to 1 Ni"}, "top": {"eV_against_the_top_on_the_structures_mesh": 0.0, "parting_C5–N6_Å": 1.98, "bonded": "C to 1 Ni; N to 3 Ni; O to 1 Ni"}, "after": {"eV_against_the_top_on_the_structures_mesh": -0.57, "parting_C5–N6_Å": 3.54, "bonded": "C to 1 Ni; N to 3 Ni; O to 1 Ni"}}, "at_the_top": {"bonds_to_the_slab_Å": {"C5–Ni(s)": [1.92], "N6–Ni(s)": [1.77, 1.78, 1.86], "O7–Ni(s)": [2.0]}, "own_bonds_Å": {"C1–H2": 1.09, "C1–H3": 1.1, "C1–H4": 1.1, "C1–C5": 1.5, "C5–O7": 1.25}, "bader_charge_e": -0.91, "bader_charges_e": {"C1": 0.03, "H2": 0.04, "H3": 0.05, "H4": 0.05, "C5": 0.8, "N6": -0.8, "O7": -1.08}, "work_function_eV": {"clean": 5.33, "with_it": 4.86}, "d_band_centre_of_the_bonded_atoms_when_clean_eV": -1.46, "moment_of_the_cell_μB": {"clean": 41.45, "with_it": 39.85}, "largest_move_of_a_slab_atom_Å": 0.17, "wavenumbers_cm-1": "281i 119 126 152 209 264 312 424 530 544 570 926 965 1053 1326 1396 1409 1463 2939 3003 3058", "structure_Å": "C1 0.00 0.00 3.11; H2 -0.26 -1.05 2.93; H3 0.63 0.09 4.01; H4 -0.93 0.58 3.27; C5 0.71 0.59 1.93; N6 1.86 -0.80 1.13; O7 1.35 1.66 2.02; Ni(s) 0.46 -0.06 0.15; Ni(s) 1.75 -2.25 0.10; Ni(s) 3.07 -0.10 0.03; Ni(s) 1.77 2.10 0.12"}}, "run_times": ["a search for a fragment's poses with the learned potential PET-MAD (71 atoms): 495 s on 16 vCPUs (AMD EPYC).", "a search for a step's saddles with the learned potential PET-MAD (71 atoms): 953 s on 16 vCPUs (Intel Xeon).", "rev-vdW-DF2 search for a saddle and its ends in our DFT code, with the learned potential PET-MAD choosing the steps (71 atoms): 1,863 s on 16 vCPUs (Intel Xeon).", "rev-vdW-DF2 relaxation of a slab in our DFT code (64 atoms): 78 s on 16 vCPUs (AMD EPYC).", "rev-vdW-DF2 single point on a slab in our DFT code, with a search for lower electronic states, 3 runs (64 to 71 atoms): 145 to 216 s each on 16 vCPUs (AMD EPYC, Intel Xeon).", "r²SCAN+rVV10 single point on a slab in our DFT code, with a search for lower electronic states, 2 runs (64 to 71 atoms): 398 to 550 s each on 16 vCPUs (AMD EPYC, Intel Xeon).", "optB88-vdW single point on a slab in our DFT code, with a search for lower electronic states, 2 runs (64 to 71 atoms): 158 to 174 s each on 16 vCPUs (AMD EPYC).", "RPBE single point on a slab in our DFT code, with a search for lower electronic states, 2 runs (64 to 71 atoms): 287 to 316 s each on 16 vCPUs (Intel Xeon).", "searches for saddles and their ends with a learned potential, and not DFT (71 atoms): 20 s on one shared H100.", "rev-vdW-DF2 force constants of an adsorbate by finite differences in our DFT code, 2 runs (71 atoms): 521 to 1,060 s each on 16 vCPUs (AMD EPYC, Intel Xeon)."]}